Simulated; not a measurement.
{"formula": "AgCrO4", "space_group": "C2/m", "property": "electric field gradients and quadrupole couplings", "method": {"name": "r²SCAN+rVV10", "program": "dft", "known_error": "In our tests on 74 crystals, none a known magnet or with a U, 83 quadrupole couplings lay typically 10% from the measured ones, but small ones can be far off, and in four salts with nearly degenerate d orbitals Fe's Mössbauer splittings were mostly 1.6 to 3 times too large."}, "notes": ["The gradients are for atoms at rest. Vzz is the tensor's principal value of largest size. A coupling is the size of eQVzz/h, for the isotope's tabulated quadrupole moment Q (Stone, IAEA, INDC(NDS)-0833, 2021). A site's number counts its element's sites in the structure's order.", "The gradients are those of the magnetic state, whose order, uneven filling of the orbitals or slight distortion can give a site a gradient or an asymmetry that the structure's symmetry forbids. Where it makes a site's atoms differ, the largest is given. An NQR line leaves out the hyperfine field of that order, which would split it.", "The remaining notes are on the crystal's structure and ground state.", "Without a U, the gap in r²SCAN+rVV10 of a compound with moments on an open d shell can be several times too narrow.", "r²SCAN+rVV10 can choose the wrong magnetic order, or give one to a crystal that really has none."], "values": {"sites": {"Ag": {"Vzz_1e21_V_per_m2": -11.8, "asymmetry": 0.61}, "Cr": {"Vzz_1e21_V_per_m2": 1.04, "asymmetry": 0.29, "isotope": "53Cr", "quadrupole_coupling_size_MHz": 3.78, "highest_NQR_line_MHz": 1.92}, "O1": {"Vzz_1e21_V_per_m2": -5.65, "asymmetry": 0.02, "Vzz_axis": "at 79° to its shortest bond (to Cr)", "isotope": "17O", "quadrupole_coupling_size_MHz": 3.5, "highest_NQR_line_MHz": 1.05}, "O2": {"Vzz_1e21_V_per_m2": -6.3, "asymmetry": 0.24, "Vzz_axis": "at 83° to its shortest bond (to Cr)", "isotope": "17O", "quadrupole_coupling_size_MHz": 3.9, "highest_NQR_line_MHz": 1.16}, "O3": {"Vzz_1e21_V_per_m2": -3.1, "asymmetry": 0.09, "Vzz_axis": "at 80° to its shortest bond (to Cr)", "isotope": "17O", "quadrupole_coupling_size_MHz": 1.92, "highest_NQR_line_MHz": 0.574}}}, "structure": {"cell": {"a": 10.656, "b": 6.641, "c": 5.129, "beta": 115.52}, "sites": [["Ag", "4g", 0, 0.2491, 0], ["Cr", "4i", 0.1963, 0, 0.6214], ["O", "4i", 0.1224, 0, 0.2504], ["O", "4i", 0.3751, 0, 0.7704], ["O", "8j", 0.1451, 0.197, 0.7235]], "relaxed_in": "r²SCAN+rVV10", "starting_structure": "a calculated one from the Alexandria database"}, "ground_state": {"method": "r²SCAN+rVV10", "program": "dft", "energy_above_hull_meV_per_atom": 75, "magnetic_order": "antiferromagnetic"}, "notes_on_the_results": {"notes": ["By Löwdin's projections, O1's p orbital along the axis of Vzz holds 1.70 electrons, and the two across it 1.58 each on average; O2's p orbital along the axis of Vzz holds 1.71 electrons, and the two across it 1.57 each on average; O3's p orbital along the axis of Vzz holds 1.61 electrons, and the two across it 1.50 each on average. These counts move charge from anions to cations, so they compare only between sites with like neighbours, and to about 0.03 electron. In our tests an imbalance of under 0.2 electron followed the gradient poorly.", "The remaining notes are on the crystal's structure and ground state.", "The crystal's relaxation began in space group C2/c with 12 atoms in the primitive cell, and didn't keep that symmetry.", "Another structure of this formula, one from the Materials Project in space group Cmcm, lies 16 meV per atom below the crystal."]}, "run_times": {"this_property": ["r²SCAN+rVV10 single point with electric field gradients (24 atoms, 144 k-points, spin-polarised): 3.4 min on 16 vCPUs (Intel Xeon).", "r²SCAN+rVV10 single point (24 atoms, 144 k-points, spin-polarised): 3.5 min on 16 vCPUs (Intel Xeon).", "Together these used 1.8 vCPU-hours."]}}